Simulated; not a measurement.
{"formula": "Y2FeC4", "space_group": "Ibam", "property": "Bader charges", "method": {"name": "r²SCAN, with Bader's analysis of the density", "program": "our DFT code", "known_error": "In our tests on over 100 crystals, our DFT code's and VASP's mean charges of an element differed by 0.01 e in the median, and by about 0.3 e at most, in perchlorates, where our DFT code's match a calculation with all the electrons."}, "notes": ["Sites are numbered by element in the order of the structure's list, and are given only where an element's atoms differ by 0.05 e or more.", "A Bader charge is not an oxidation state: in a salt it's usually smaller, and in an alloy it also counts how the atoms share the space.", "Our own script averages the atoms' charges, and gives any maximum of the density on a bond between two like atoms of a non-metal or metalloid to those atoms.", "Electrons between the atoms, as in an electride, count as an atom's unless the density has a maximum there.", "The remaining notes are on the crystal's structure and ground state.", "r²SCAN puts the magnetic metals Cr, Fe and Co too low in energy beside many of their compounds, so one that has been made can seem unstable, most of all where that element is among its competing phases."], "caution": "The crystal's structure or ground state is in some doubt; see the notes after the results.", "values": {"mean_charges_e": {"Y": 1.9, "Fe": 0.61, "C": -1.1}, "charges_of_unlike_sites_e": {"C1": -1.24, "C2": -0.96}, "mean_basin_volumes_Å3": {"Y": 13.7, "Fe": 11.5, "C": 12.8}}, "structure": {"cell": {"a": 7.451, "b": 9.663, "c": 5.008}, "sites": [["Y", "8j", 0.1579, 0.356, 0], ["Fe", "4a", 0, 0, 0.25], ["C", "8j", 0.1638, 0.6286, 0], ["C", "8j", 0.1648, 0.0777, 0]], "relaxed_in": "r²SCAN", "starting_structure": "a calculated one from the Materials Project"}, "ground_state": {"method": "r²SCAN", "program": "our DFT code", "energy_above_hull_meV_per_atom": 6, "magnetic_order": "antiferromagnetic"}, "notes_on_the_results": {"notes": ["The remaining notes are on the crystal's structure and ground state.", "DFT often gives a metal weak moments that the real one lacks, so this one's may not be real."]}, "run_times": {"this_property": ["Our DFT code, r²SCAN single point with Bader charges (28 atoms, 288 k-points, spin-polarised): 3.2 min on 16 vCPUs (AMD EPYC)."]}}